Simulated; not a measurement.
{"formula": "Sr4BiAsO", "space_group": "I4mm", "property": "effective masses", "method": {"name": "r²SCAN+rVV10 without spin–orbit coupling or phonons, as the bare bands' conductivity masses, averaged over each edge's carriers at 300 K", "program": "The DFT code and BoltzTraP2 26.3.1", "known_error": "Without spin–orbit coupling, masses in compounds of Tl, Pb, Bi, Po or At can be far off, and in our tests on two lead chalcogenides were about four times the measured ones or more."}, "notes": ["A carrier's mass is the harmonic mean over directions.", "The distance to the next band is the least at one k-point, among the states within 0.1 eV of the edge.", "Spin–orbit coupling on its heavy atoms can change the masses markedly.", "Coordinates of k are in the reciprocal axes of the conventional cell.", "The remaining notes are on the crystal's structure and ground state.", "Without spin–orbit coupling, the gap in r²SCAN+rVV10 of a compound of Pb, Bi or Po can be far wider than the real one, as it is in PbTe and Bi₂Te₃.", "With spin–orbit coupling a gap in r²SCAN+rVV10 is usually too narrow, so it needn't be nearer the real one than the gap without."], "structure": {"cell": {"a": 4.888, "c": 17.271}, "sites": [["Sr", "2a", 0, 0, 0], ["Sr", "2a", 0, 0, 0.3514], ["Sr", "4b", 0, 0.5, 0.1586], ["Bi", "2a", 0, 0, 0.8036], ["As", "2a", 0, 0, 0.5315], ["O", "2a", 0, 0, 0.143]], "relaxed_in": "r²SCAN+rVV10", "starting_structure": "a calculated one, made by putting other elements into a structure from the Materials Project or the Crystallography Open Database and relaxing it with the learned potential PET-OMat"}, "values": {"electron_mass_mₑ": 0.29, "electron_masses_by_direction_mₑ": {"in the ab plane": 0.22, "along c": 0.98}, "electron_density_of_states_mass_mₑ": 0.34, "effective_density_of_conduction_states_at_300_K_per_cm3": 4.9e+18, "conduction_bottom_at": "zone-boundary point k = (0, 0, 1)", "distance_to_the_next_conduction_band_eV": 0.28, "hole_mass_mₑ": 0.47, "hole_masses_by_direction_mₑ": {"in the ab plane": 0.31, "along c": 12}, "hole_density_of_states_mass_mₑ": 1.7, "effective_density_of_valence_states_at_300_K_per_cm3": 5.7e+19, "valence_top_at": "Γ", "distance_to_the_next_valence_band_eV": 0.0}, "ground_state": {"method": "r²SCAN+rVV10", "program": "dft", "energy_above_hull_meV_per_atom": 0, "magnetic_order": "none"}, "notes_on_the_results": {"notes": ["Two bands meet at the valence top."]}, "run_times": {"this_property": ["r²SCAN+rVV10 single point with band energies, 3 runs (7 atoms, 75 k-points): from 10 s (bands at 1 k-point) to 18 s (bands at 85 k-points) on 4 vCPUs (AMD EPYC), summing to 40 s.", "r²SCAN+rVV10 single point with band energies, 4 runs (7 atoms, 75 k-points): from 8 s (bands at 165 k-points) to 15 s (bands at 320 k-points) on 16 vCPUs (AMD EPYC), summing to 48 s.", "BoltzTraP2, band interpolation and Boltzmann transport (7 atoms, 5 bands, 502 irreducible k-points): 11 s on 4 vCPUs (AMD EPYC).", "Together these used 16 vCPU-minutes."]}}